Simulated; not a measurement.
{"formula": "ZrTiFe4", "space_group": "F-43m", "property": "orbital make-up of the electronic states", "method": {"name": "r²SCAN, with Löwdin's projections of the states", "program": "our DFT code", "known_error": "In our tests on 61 crystals, our DFT code and VASP agreed within 0.05 eV on a centre and 1 point on a share nine times in ten, but another choice of orbitals often changes a share by 10 to 60% of itself, and typically moves a centre by 0.1 eV, or by 0.3 for an early metal's d and 0.7 for a metal's p."}, "notes": ["Our DFT code projects the states on free atoms' orbitals, made orthogonal by Löwdin's method, and our own script averages over energy, so counts and shares are approximate.", "A shell's centre is the mean energy of the middle 80% of its filled states, over all its element's atoms, and its marks are the means around their 10% and 90% points. Its count includes its share of the bonds, so a formally empty shell has one too.", "Energies are from the Fermi level, and states are counted down to −12 eV, or −17 for Zr 4d and Ti 3d. A shell may have gaps between its marks, so its centre is a mean and needn't be a level. Weight in a distant band can pull a mark far out, and the centre too.", "Densities of states are of both spins, and are converged to about 5%, except beside narrow peaks and in dips. Those at the Fermi level are averaged over about 0.1 eV, so beside a steep edge they take in its tail.", "The rest of the states lies in shells that aren't named, such as most elements' outer s, or in no orbital, as between the atoms. Most metals' empty p shells aren't projected on, so their neighbours' counts and shares take in part of that weight.", "The remaining notes are on the crystal's structure and ground state.", "r²SCAN can give a metal moments that are too large, or that the real one lacks, and can choose the wrong order."], "caution": "The crystal's structure or ground state is in some doubt; see the notes after the results.", "values": {"filled_shells": {"Zr 4d": {"electrons_per_atom": 3.2, "centre_eV": -2.48, "lower_mark_eV": -4.6, "upper_mark_eV": -0.9}, "Ti 3d": {"electrons_per_atom": 2.8, "centre_eV": -1.98, "lower_mark_eV": -4.0, "upper_mark_eV": -0.7}, "Fe 3d": {"electrons_per_atom": 6.8, "centre_eV": -2.65, "lower_mark_eV": -4.4, "upper_mark_eV": -1.1}}, "states_at_the_fermi_level_per_eV_per_atom": 0.66, "mean_states_per_eV_per_atom_in_ranges_from_the_fermi_level": {"−1.5 to 0 eV": 1.04, "−0.3 to 0 eV": 0.55, "0 to 0.3 eV": 0.67, "0 to 1.5 eV": 1.18}, "shares_at_the_fermi_level_percent": {"Fe 3d": 44, "Ti 3d": 19, "Zr 4d": 14, "the rest": 22}, "states_at_the_fermi_level_per_eV_per_atom_of_its_element": {"Zr 4d": 0.57, "Ti 3d": 0.77, "Fe 3d": 0.44}}, "structure": {"cell": {"a": 6.97}, "sites": [["Zr", "4a", 0, 0, 0], ["Ti", "4c", 0.25, 0.25, 0.25], ["Fe", "16e", 0.6247, 0.6247, 0.6247]], "relaxed_in": "r²SCAN", "starting_structure": "a calculated one from the Alexandria database"}, "ground_state": {"method": "r²SCAN", "program": "our DFT code", "energy_above_hull_meV_per_atom": 0, "magnetic_order": "ferrimagnetic"}, "notes_on_the_results": {"notes": ["Within 1.5 eV of the Fermi level the density of states, per eV and atom and averaged over about 0.1 eV, is highest (2.17) at −1.40 eV. It stays above half of that from −2.03 to −0.88 eV, which reaches beyond those 1.5 eV. Within 1.5 eV of the Fermi level it is lowest (0.21) at −0.55 eV.", "The remaining notes are on the crystal's structure and ground state.", "Learned potentials relaxed some other structures of this formula and put them higher, and DFT didn't calculate them, so one may still be lower."]}, "run_times": {"this_property": ["Our DFT code, r²SCAN single point with density of states (6 atoms, 9×9×9 k-mesh, 16×16×16 k-mesh for the density of states, spin-polarised): 47 s on 4 vCPUs (AMD EPYC)."]}}